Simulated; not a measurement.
{"formula": "Fe3NiIr4", "space_group": "I4/mmm", "property": "magnetocrystalline anisotropy and orbital moments", "method": {"name": "r²SCAN with spin–orbit coupling, in the projected form, by second variation, summed by tetrahedra", "program": "dft", "known_error": "On 20 ferromagnetic metals in our tests, given their measured structures and orders, it had the measured easy direction for 16 and the anisotropy constant within a factor of two for 10, but another order can reverse its sign. r²SCAN has no unique form for spins that can tilt. On 60 random magnets with small cells, in the DFT code but with smearing, older PAW data and coarser k-meshes, the spin–orbit part in its multicollinear form, which we trust less, differed from the projected form's by a median of 21%, and had the other sign for 6. In the projected form, second variation came within 10% of self-consistent runs for 56 of the 58 of those that had both."}, "notes": ["With so heavy an element, second variation can be a third off a self-consistent result.", "The anisotropy is for 0 K, and includes the dipolar energy. We haven't tested the orbital moments against measurements.", "The remaining notes are on the crystal's structure and ground state.", "r²SCAN puts the magnetic metals Cr, Fe and Co too low in energy beside many of their compounds, so one that has been made can seem unstable, most of all where that element is among its competing phases.", "r²SCAN can give a metal moments that are too large, or that the real one lacks, and can choose the wrong order."], "structure": {"cell": {"a": 3.908, "c": 13.736}, "sites": [["Fe", "2a", 0, 0, 0], ["Fe", "4e", 0, 0, 0.2503], ["Ni", "2b", 0, 0, 0.5], ["Ir", "8g", 0, 0.5, 0.1248]], "relaxed_in": "r²SCAN", "starting_structure": "a calculated one from the Alexandria database"}, "values": {"anisotropy_constant_MJ_per_m3": 11.9, "anisotropy_energy_meV_per_magnetic_atom": 1.9, "easy_axis": "c", "hard_axis": "[110]", "direction_is_clear_of_the_k_point_error": true, "orbital_moments_μB": {"spins along c": {"Fe1": 0.074, "Fe2": 0.089, "Ni": 0.028}, "spins along [1 −1 0]": {"Fe1": 0.101, "Fe2": 0.103, "Ni": -0.001}}}, "ground_state": {"method": "r²SCAN", "program": "dft", "energy_above_hull_meV_per_atom": 28, "magnetic_order": "antiferromagnetic"}, "notes_on_the_results": {"notes": ["In the calculated order, spins are opposed in half of the Fe1–Ni pairs at 2.76 Å and in half of the Fe2–Fe2 pairs at 2.76 Å. An element's sites are numbered as they come in the structure. The real crystal's pattern can be another.", "Spin–orbit coupling is added to the collinear state by second variation. In r²SCAN the spin moments within atomic spheres are Fe1 ±3.27, Fe2 ±3.16, Ni ±0.90 μB. The magnetic atoms are taken to be those of Fe1, Fe2 and Ni.", "The easiest direction is c. Spins along [1 −1 0] cost 1.95 meV per magnetic atom more, and along [110], the hardest, 3.20. The barrier between the first two is K = 11.91 MJ/m³, to within about 0.20 from the k-points and how they are summed. The order has less symmetry than the crystal, and this is for the domain whose spins are reversed by the shortest step along [1 −1 1] and kept by that along [111].", "In meV per magnetic atom, the energy along [1 −1 0] less that along c is made of +1.81 from spin–orbit coupling in second variation with smearing, +0.06 from removing the smearing and +0.08 from the dipolar fields between the atoms (without a sample's shape). Half the change in each element's spin–orbit energy is Fe −0.49, Ni +0.05, Ir +1.60. That splits what two elements cause together equally between them, and would add up to the first part if second order were exact. Here the shares add up to +1.17, which is far from it, so they are at best a rough guide to which element causes the anisotropy.", "Orbital moments are means over a site's atoms, projected on orthogonalised (Löwdin) atomic orbitals, in second variation, and positive where parallel to the atom's spin.", "The dipolar part is summed over the spin density of the run without spin–orbit coupling. It leaves out each atom's field on itself, taking an atom to be all the points that lie nearest to it.", "In its projected form, r²SCAN sees the spin density only along the direction that is being tested, so a tilt of the spins away from that direction has no exchange field.", "The finest k-mesh has 2,048 points. The directions' energies are summed on it by tetrahedra, which have no smearing but converge more slowly with the k-mesh. The density, the spin and orbital moments and the elements' shares have a Gaussian smearing of 0.1 eV. The PAW data and the cutoff, of 627 eV, are the defaults of the DFT code."]}, "run_times": {"this_property": ["r²SCAN single point (16 atoms, 256 k-points, spin-polarised): 65 s on 8 vCPUs (Intel Xeon).", "NumPy and SciPy, dipolar sum over the spin density: 10 s on 8 vCPUs (Intel Xeon).", "r²SCAN single point with force-theorem magnetic anisotropy, continued from the converged state, 2 runs (16 atoms, 256 k-points, spin-polarised): 3.9 min and 14 min (2,048-point k-mesh for the non-self-consistent bands) on 8 vCPUs (Intel Xeon).", "Together these used 2.5 vCPU-hours."]}}